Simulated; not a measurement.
{"formula": "Rb2Ag2TiSe4", "space_group": "C222", "property": "effective masses", "method": {"name": "r²SCAN+rVV10 without spin–orbit coupling or phonons, as the bare bands' conductivity masses, averaged over each edge's carriers at 300 K", "program": "The DFT code and BoltzTraP2 26.3.1", "known_error": "In our tests against HSE06 with spin–orbit coupling, r²SCAN's mean masses were 8% off for the electrons of 12 semiconductors and 13% off for the holes of nine, which were mostly too light."}, "notes": ["A carrier's mass is the harmonic mean over directions.", "The distance to the next band is the least at one k-point, among the states within 0.1 eV of the edge.", "Coordinates of k are in the reciprocal axes of the conventional cell.", "The remaining notes are on the crystal's structure and ground state.", "r²SCAN+rVV10 puts Cu's and Ag's filled d levels too high, so such a compound's gap is typically 0.6 to 1.1 eV too narrow, and can close."], "structure": {"cell": {"a": 6.137, "b": 13.607, "c": 6.1}, "sites": [["Rb", "4k", 0.25, 0.25, 0.268], ["Ag", "2a", 0, 0, 0], ["Ag", "2c", 0.5, 0, 0.5], ["Ti", "2b", 0, 0.5, 0], ["Se", "8l", 0.2229, 0.3913, 0.7781]], "relaxed_in": "r²SCAN+rVV10", "starting_structure": "a calculated one, made by putting other elements into a structure from the Materials Project or the Crystallography Open Database and relaxing it with the learned potential PET-OMat"}, "values": {"electron_mass_mₑ": 1.0, "electron_masses_by_direction_mₑ": {"along a": 0.81, "along b": 1.1, "along c": 1.2}, "electron_density_of_states_mass_mₑ": 0.96, "effective_density_of_conduction_states_at_300_K_per_cm3": 2.3e+19, "conduction_bottom_at": "zone-boundary point k = (0, 1, 0)", "distance_to_the_next_conduction_band_eV": 0.32, "hole_mass_mₑ": 0.76, "hole_masses_by_direction_mₑ": {"along a": 0.48, "along c": 0.55, "along b": 39}, "hole_density_of_states_mass_mₑ": 2.1, "effective_density_of_valence_states_at_300_K_per_cm3": 7.7e+19, "valence_top_at": "zone-boundary point k = (0.5, 0.5, 0.5)", "distance_to_the_next_valence_band_eV": 0.3}, "ground_state": {"method": "r²SCAN+rVV10", "program": "dft", "energy_above_hull_meV_per_atom": 0, "magnetic_order": "none"}, "run_times": {"this_property": ["r²SCAN+rVV10 single point with band energies, 2 runs (9 atoms, 36 k-points): 15 s (bands at 1 k-point) and 31 s (bands at 42 k-points) on 4 vCPUs (Intel Xeon).", "r²SCAN+rVV10 single point with band energies, 5 runs (9 atoms, 36 k-points): from 8 s (bands at 106 k-points) to 27 s (bands at 254 k-points) on 16 vCPUs, summing to 94 s.", "BoltzTraP2, band interpolation and Boltzmann transport (9 atoms, 6 bands, 592 irreducible k-points): 21 s on 4 vCPUs (Intel Xeon).", "Together these used 30 vCPU-minutes."]}}